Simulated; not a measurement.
{"formula": "BaPdGe3", "space_group": "I4mm", "property": "plasma frequency and Fermi velocity", "method": {"name": "r²SCAN", "program": "The DFT code and BoltzTraP2 26.3.1", "known_error": "In our tests on 28 metals, its plasma frequencies missed the measured ones by 13% in the median and were mostly too high, most of all in the magnets Fe and FeSn, at 1.7 and 2.6 times the measured."}, "notes": ["BoltzTraP2 interpolated the bands from 452 irreducible k-points. The sums over the Fermi surface are at 300 K, without spin–orbit coupling. The plasma frequency is Drude's, unscreened. All electrons are taken to have one mean free path λ, which isn't calculated. Correlations that make electrons heavier are left out."], "structure": {"cell": {"a": 4.574, "c": 10.424}, "sites": [["Ba", "2a", 0, 0, 0], ["Pd", "2a", 0, 0, 0.353], ["Ge", "2a", 0, 0, 0.6038], ["Ge", "4b", 0, 0.5, 0.2467]], "relaxed_in": "r²SCAN", "starting_structure": "a calculated one from the Materials Project"}, "values": {"plasma_frequency_eV": 4.97, "rms_fermi_velocity_1e5_m_per_s": 7.88, "resistivity_times_mean_free_path_1e-16_ohm_m2": 16.7, "lowest_plasma_frequency_eV": 3.93, "highest_plasma_frequency_eV": 5.41, "resistivity_times_mean_free_path_along_best_axis_1e-16_ohm_m2": 14.9, "resistivity_times_mean_free_path_along_worst_axis_1e-16_ohm_m2": 22.3}, "ground_state": {"method": "r²SCAN", "program": "dft", "energy_above_hull_meV_per_atom": 0, "magnetic_order": "none"}, "notes_on_the_results": {"notes": ["The plasma frequency is 5.41 eV in the ab plane and 3.93 along c, with a root mean square of 4.97.", "The resistivity times λ is 14.9 × 10⁻¹⁶ Ω m² in the ab plane and 22.3 along c, with a harmonic mean of 16.7."]}, "run_times": {"this_property": ["r²SCAN single point with band energies, 4 runs (5 atoms, 400 k-points): from 15 s (bands at 84 k-points) to 40 s (bands at 320 k-points) on 4 vCPUs (AMD EPYC), summing to 2.1 min.", "r²SCAN single point with band energies (5 atoms, 400 k-points, bands at 452 k-points): 8 s on 16 vCPUs (AMD EPYC).", "BoltzTraP2, band interpolation and Boltzmann transport, 3 runs (5 atoms, 3 bands): from 7 s (84 irreducible k-points) to 11 s (452 irreducible k-points) on 4 vCPUs (AMD EPYC), summing to 27 s.", "Together these used 13 vCPU-minutes."]}}